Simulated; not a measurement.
{"formula": "SrSeO4", "space_group": "P2_1/c", "property": "point defect", "of": {"defect": "C on O's site", "site": ["O", "4e", 0.3287, 0.6099, 0.0194]}, "method": {"name": "r²SCAN supercell at one k-point, searched from several starting structures in PBEsol, corrected for its size, and set against HSE06's band edges", "program": "VASP 6.6.1, with our DFT code for the band edges and the permittivity, and pydefect 0.10.1 for the correction", "known_error": "Twenty-four acceptors' levels were 0.26 eV from measured ones on average, and mostly too deep; formation energies were 0.5 eV off for Schottky and Frenkel pairs, nearly all in halides, and a like calculation of neutral oxygen vacancies was 0.8 eV off."}, "notes": ["The remaining notes are on the crystal's structure and ground state.", "The gap in r²SCAN is typically 20 to 30% too narrow, by our tests."], "caution": "Some of these results are doubtful; see the notes after them.", "values": {"stable_charges": null, "transition_levels": null, "formation_energy_with_fermi_level_at_valence_band_top_eV": null, "formation_energy_with_fermi_level_in_mid_gap_eV": null}, "structure": {"cell": {"a": 6.871, "b": 7.355, "c": 8.665, "beta": 127.03}, "sites": [["Sr", "4e", 0.1787, 0.1567, 0.2795], ["Se", "4e", 0.3085, 0.665, 0.1935], ["O", "4e", 0.1165, 0.6621, 0.6148], ["O", "4e", 0.1913, 0.5047, 0.2469], ["O", "4e", 0.3287, 0.6099, 0.0194], ["O", "4e", 0.4108, 0.2152, 0.1241]], "relaxed_in": "r²SCAN", "starting_structure": "a measured one from the Crystallography Open Database"}, "ground_state": {"method": "r²SCAN", "program": "our DFT code", "energy_above_hull_meV_per_atom": 0, "magnetic_order": "none"}, "notes_on_the_results": {"notes": ["Charges from +2 to −2 were calculated, in a supercell of 72 atoms whose images lie 10.1 Å apart. There, at one mean-value k-point, away from Γ, VASP relaxed 23 defect structures with PBEsol, and then, with r²SCAN, the best at each charge that the defect held. A relaxation stops, often at its first step in the second functional, once it is predicted to gain under 4 meV more in the first or 8 meV in the second, and that gain is counted. One that runs out of steps may have up to 50 meV left. The size correction (after Kumagai and Oba) uses a static permittivity of 7.4 to 9.6 by axis. Of three sites it is on the one that is lowest at a charge of −2, by 0.11 and 0.21 eV in PBEsol. Its other charges were started only there, and on another site its levels may differ. Of the four sites that O has, only three were calculated.", "The band edges are HSE06's, by our DFT code, 6.0 eV apart. Aligned by the mean electrostatic potential, HSE06's valence-band top lies 0.84 eV below r²SCAN's, and its conduction-band bottom 0.48 eV above r²SCAN's, whose gap is 4.65 eV with the supercell's settings. Unless it is said below, a deep level stays put while those edges move, so its depth changes by that edge's shift.", "The defect's levels aren't settled, since at a charge of −1 and −2 the whole cell rearranged. Started from the same rearrangement, the perfect supercell gains nothing that matters in PBEsol, so the rearrangement is the defect's own, and reaches too far for this cell.", "The study goes on without counting those runs of the defect, so none of the numbers below is settled. As the Fermi level rises through the gap, the defect's charge goes from +2 to +1, then 0, then −1, then −2. (+2/+1) lies 2.77 eV above the valence-band top and 3.20 eV below the conduction-band bottom. (+1/0) lies 4.33 eV above the valence-band top and 1.63 eV below the conduction-band bottom. (0/−1) lies 5.74 eV above the valence-band top and 0.22 eV below the conduction-band bottom. (−1/−2) lies 5.93 eV above the valence-band top and 0.03 eV below the conduction-band bottom.", "At a charge of −2, it has 1 O at 1.30 Å, where O had 1 Se at 1.65 Å (of which 1 Se is now 1.91 Å away), and lies 1.3 Å off the site, and one O atom has moved 1.2 Å towards the defect's site. At a charge of −1, with one unpaired electron and 74% of the atoms' spin on one C and one O, it has 1 O at 1.23 Å, where O had 1 Se at 1.65 Å (of which 1 Se is now 2.17 Å away), and lies 1.3 Å off the site, and one O atom has moved 1.1 Å towards the defect's site. At a charge of 0, it has 3 O at 1.24 to 1.39 Å, where O had 1 Se at 1.65 Å (of which 1 Se is now 2.60 Å away), and lies 2.3 Å off the site, and one Se atom has moved 1.5 Å off its site. At a charge of +1, with one unpaired electron and 52% of the atoms' spin on one Se, it has 3 O at 1.24 to 1.37 Å, where O had 1 Se at 1.65 Å (of which 1 Se is now 2.60 Å away), and lies 2.3 Å off the site, and one Se atom has moved 1.1 Å off its site. At a charge of +2, it has 3 O at 1.29 Å, where O had 1 Se at 1.65 Å (of which 1 Se is now 2.66 Å away), and lies 2.3 Å off the site, and one O atom has moved 1.2 Å off its site.", "Formation energy, not settled: 3.62 eV with the Fermi level in mid-gap (−2.13 eV at the valence-band top and 4.71 eV at the conduction-band bottom), with chemical potentials, counted from the elements at 0 K, of −2.70 eV for C and −0.88 eV for O, in equilibrium with solid SrSeO₃ from the Materials Project, solid SrCO₃ from the Materials Project and solid SrSe₂O₅ from the Materials Project. By these energies the crystal can't form from O₂ at 1000 K and 1 bar (−1.10 eV for O), so the growth that needs the least of that gas is taken, whether or not it is the best. Where the energy is below zero, the defect would form until it had moved the Fermi level.", "At a charge of +2 the defect can capture an electron from the conduction-band bottom, which frees 3.20 eV. Its luminescence isn't settled, since its levels aren't, so these numbers are only for information. The atoms then move, by 5.4 amu^½ Å in mass-weighted distance, and give 1.77 eV to phonons, so the emission peaks at 1.43 eV. Of that relaxation, 0.37 eV is the correction for the cell's size, mostly for the ions' polarisation beyond it. The motion and its forces are only those within the cell. By the forces that set off that motion, the phonons' mean energy is 41 meV, and so the Huang–Rhys factor is 43. That makes the band 0.63 eV wide at half its height in the cold, and 0.78 eV at 300 K. The two states' parabolas cross 0.29 eV up, which is the classical barrier to capture without light. Any error in HSE06's gap passes into these energies.", "At a charge of −1 and −2 at least one starting structure didn't settle, or rearranged the whole cell, and is left out. That near the conduction-band bottom, and at so high a charge, (−1/−2) may not lie in the gap at all, given the error of the correction for the cell's size. (0/−1) lies inside r²SCAN's own conduction band, and is in the gap only if it really stays put while that edge moves to HSE06's.", "These further numbers aren't settled. States at a charge of −1 and −2 aren't counted, since the whole cell rearranged. If they are counted, then by r²SCAN's own states, at +2, +1, 0, −1 and −2, (0/−2) lies 1.38 eV below the conduction-band bottom, and the uncounted state at a charge of −1 misses being stable by 0.05 eV.", "At a charge of 0, +1 and +2 it has moved so far that it is really an interstitial beside a vacancy. Only the nearest neighbours are listed, so longer bonds may be left out."]}, "run_times": {"this_property": ["Our DFT code, r²SCAN single point (24 atoms, 36 k-points): 11 s on 4 vCPUs (AMD EPYC).", "Our DFT code, HSE06 single point with band energies (24 atoms, 20 k-points, bands at 1 k-point): 1.7 min on 16 vCPUs (Intel Xeon).", "Our DFT code, r²SCAN single point with band energies (24 atoms, 60 k-points, bands at 4 k-points): 24 s on 4 vCPUs (Intel Xeon Platinum 8488C).", "Our DFT code, r²SCAN DFPT Γ-point phonons, permittivity and Born charges with their ground state (24 atoms, 36 k-points, further k-points of its own for the field's response): 53 s on 16 vCPUs (AMD EPYC).", "pydefect, finite-size charge corrections, 26 runs: 2 to 6 s each on 4 vCPUs, summing to 77 s.", "Its runs, timed or not, include those on the perfect crystal, and any on an element, but not those behind its hull of competing phases."]}}